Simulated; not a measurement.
{"formula": "KPb2CeBr8", "space_group": "P2/m", "property": "magnetic ground state among collinear orders", "method": {"name": "r²SCAN+U (U = 1 eV on Ce)", "program": "dft", "known_error": "On oxides and halides of Ce and uranium we have tested it on only two measured magnets, which are too few to give its error."}, "notes": ["The moments are spins alone, and a site's is that within a sphere whose radius is about 0.4 of its atom's shortest bond.", "The values with spin–orbit coupling rest on a further run, with no atom moved and the spins started along c. All the others leave it out. A small change in Ce's spin doesn't show that the coupling matters little.", "The electrons with a U may settle in several states, and this is the lowest that a search found in this cell. The moment on Ce is the spin alone, without the orbital moment, which opposes the spin and is usually larger.", "In our tests on UO₂, CeO₂ and CeF₃, the gap in r²SCAN+U was about 1 to 3 eV too narrow (against the measured gaps in Chen and Kaltsoyannis, J. Phys. Chem. C 126, 11426, 2022; Lukens et al., Chemical Science, 2023; and Itoh et al., Journal of Luminescence, 2009)."], "caution": "Some of these results are doubtful; see the notes after them.", "structure": {"cell": {"a": 6.888, "b": 9.216, "c": 7.233, "beta": 90.64}, "sites": [["K", "1a", 0, 0, 0], ["Pb", "2l", 0.5, 0.2449, 0.5], ["Ce", "1b", 0, 0.5, 0], ["Br", "2m", 0.2646, 0, 0.6354], ["Br", "2n", 0.243, 0.5, 0.6655], ["Br", "4o", 0.2482, 0.2724, 0.1533]], "relaxed_in": "r²SCAN+U (U = 1 eV on Ce)", "starting_structure": "a calculated one from the Alexandria database"}, "values": {"magnetic_order": "ferromagnetic", "kind_of_order_is_decided_in_this_method": false, "net_moment_μB_per_formula_unit": 1.0, "magnetisation_T": 0.025, "site_moments_μB": {"Ce": 1.01}, "with_spin_orbit": {"sizes_of_spin_moments_μB": {"Ce": 1.0}, "net_spin_moment_μB_per_formula_unit": 0.99}, "without_it_on_the_same_k_points": {"sizes_of_spin_moments_μB": {"Ce": 1.01}, "net_spin_moment_μB_per_formula_unit": 1.0}}, "ground_state": {"method": "r²SCAN+U", "program": "dft", "energy_above_hull_meV_per_atom": 41}, "notes_on_the_results": {"notes": ["The lowest orders that were compared lie within 1 meV per magnetic atom of each other, so in this method the crystal would order only below about 10 K, if at all, unless other pairs of spins couple more strongly.", "The magnetic order is undecided, since the lowest states are too close to rank with confidence. One of them has opposed spins and no net moment, and the values are for another.", "This is the lowest state found from nine collinear starts. With the full k-points, and relaxed only where that promised a gain, the best other state, in which the share of Ce–Ce pairs that are opposed is all at 6.89 Å, none at 7.23 Å and none at 9.22 Å, lies within 0.1 meV per Ce of it."]}}